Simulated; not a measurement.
{"subject": "A step of wet etching: the Sn–O bond of SnF₃–OSi(OH)₃, attacked in water by HF₂⁻, with 3 further water molecules", "context": "The cluster is a free molecule that stands for one site of a silicate of Sn, with no lattice to hold it. A metal starts with at most four neighbours here, fewer than it has in many solids, and so may react far more easily than its film. Its levels include its uptake of water, which is taken to be fast, so they aren't like for like with a nonmetal's. It can take up only the case's own few waters, which it shares with any second metal, so it may still have too few. The etchant is met in buffered and dilute HF. Clusters and etchants are crossed systematically, so this needn't be a workable etch, and one step's rate isn't a film's etch rate.", "cluster_smiles": "O[Si](O)(O)[O:2][Sn:1]([F])([F])[F]", "etchant_smiles": "[F-:3].F", "numbered_atoms": "1 is the centre, 2 leaves it, and 3 or an atom like it attacks. Protons on N, O, S and halogens are free to move, so the names are of the starting forms.", "total_charge": -1, "method": {"search": "A learned potential (OrbMol-v2), with a correction for the solvent that we fitted to DFT, searched at random for the complexes, intermediates and saddles, with protons passing directly or by way of the other molecules. It kept only paths on which the named etchant breaks the named bond, though a water may bind the centre too, and which leave the cluster's other bonds whole. So an attack by another of the molecules, on another bond or on a capping group may be faster. It also left out structures with a further bridge to a metal, which can be much lower. Most of that search ran on a quicker network that we taught to copy the potential, which then refined the lowest. A second search tried more of the waters on each metal, and other ways of sharing them and their protons, at the minima and saddles of the likelier paths, and a third did so again at those that then seemed to decide the barrier. DFT converged those that seemed clearly lower, and ωB97M-V chose among them. B3LYP-D4 binds each of a metal's ligands about 10 kJ/mol more weakly than ωB97M-V. That, and its liking for H₃O⁺, were then allowed for in choosing those forms, the paths and the side wells. All structures are closed shells, so no path by way of radicals, or of the solid's own electrons and holes, was searched.", "structures_and_vibrations": "B3LYP-D4 in PySCF, in a C-PCM continuum of water with SMD's radii (but at least 2 Å for metals), then converged the lowest candidates, followed each saddle downhill to both its ends by relaxations in short steps, and gave the vibrations, by differences of its forces. Its basis is def2-SVP on H to F, and def2-TZVP on heavier atoms without the main groups' f functions, with diffuse functions on N, chalcogens and halogens. Every structure, vibration and energy here is from DFT or beyond. ", "energies": "Final energies are single points by PySCF, in the def2-TZVPD basis with density fitting, in SMD's continuum of water at 25 °C, with SMD18's radii for Br and I and at least 2 Å for each metal. Elements past Kr have def2's scalar-relativistic core potentials, and there is no other relativity, no spin–orbit coupling and no counterpoise correction. The second continuum is C-PCM, with 1.2 times the van der Waals radii (1.32 Å for H, and at least 2.4 Å for metals) and no surface tensions. The values in a vacuum are on the same structures. There most ions with two or more negative charges don't bind their last electrons, which only the basis holds in. CCSD(T) is a composite estimate of its basis limit in a vacuum, with ωB97M-V's solvation energy added: Hartree–Fock in quadruple zeta, MP2's correlation extrapolated from triple and quadruple zeta (both by PySCF), and Psi4's DLPNO-CCSD(T) less its local MP2 in triple zeta, with its normal cut-offs, but for a tight one on pairs and looser ones on triples. The bases are jun-cc-pV(n+d)Z for H, B to F and Al to Cl, cc-pwCVnZ for the d block, and aug-cc-pwCVnZ less its highest diffuse shell for the heavier p block, with core potentials from Cu on. The d block's outer cores and the heavier p block's d shells are correlated, and other cores are frozen. On 14 small reactions of ours, the local approximation was 0.014 eV (0.6% of their mean size) from canonical CCSD(T) on average, and at most 0.04 eV (3%), and bound every complex a little too weakly.", "charges_and_bond_orders": "Charges, Wiberg's bond orders (both in intrinsic atomic orbitals) and frontier levels are ωB97M-V's in SMD. Atoms are numbered by their lines in that point's own structure, and angles are in degrees.", "free_energies": "A free energy adds to each method's energy the zero-point and thermal terms of a rigid rotor and harmonic oscillator, with Grimme's free-rotor entropy for soft modes, at 1 mol/L. Each state is the lowest arrangement that was found for it, with no symmetry number or entropy of conformers, so values are for one bond. Changes of conformer and of hydrogen bonds, the moves of protons away from an intermediate's centre or within the reactants' and products' complexes, and a metal's uptake of water are all taken to be fast.", "barriers_and_rates": "The barrier is the largest rise in free energy along the path, from the separate reactants, their complex, or any intermediate that is reached before that rise's top. B3LYP-D4, with estimated thermal terms, judges which minima off the path are so reached. But where such a minimum seemed deep enough to raise the barrier, and its way in lay within about 30 kJ/mol of that top, ωB97M-V at 25 °C settles it for all methods. Every method's barrier is along the path that is lowest by ωB97M-V, which needn't be its own lowest. Rates are Eyring's, with no tunnelling or recrossing. The continuum is that of pure water at 25 °C at every temperature, which is a rough stand-in for a hot or concentrated bath, and its own entropy is counted in the energy. Bringing molecules together costs a gas's entropy here, so a barrier from the separate reactants probably grows too fast with temperature, by roughly 15 kJ/mol in 100 K, and these rates give no reliable activation energy."}, "known_errors": "These calculations missed their check against measurements, in every method. On 31 measured rates of molecules in water, ωB97M-V's barriers are 13 kJ/mol (17%) off on average, which is over a hundredfold in rate. It orders 49 of 53 clearly different pairs of molecules' rates rightly, but its differences are about as far off as the measured ones are large. Against 19 etch rates of Si, Ge and their compounds, each taken as one site's barrier, it's 27 kJ/mol (30%) off, and orders only 16 of 21 clear pairs rightly, so it doesn't predict selectivities. Its 22 activation energies are 30 kJ/mol (51%) too low on average. No molecule tested an oxidation, fluoride's attack on Si, or any bond of Si or Ge but Si–O, and nothing tested HfO₂, ZrO₂, a low-k film or any III–V compound but AlN. For metals, ωB97M-V's barriers are 15 kJ/mol (29%) too low on average for eight exchanges on dissolved Al and Ga. Against nine etch rates of metals' oxides they are 44 (54%) too low, and order only 8 of 14 clear pairs rightly. In our own tests, three new searches in place of the one, with an earlier and less thorough way of following them up, moved 102 barriers by 4 kJ/mol (6%) on average, 13 of them by over 10, and by at most 26. Converging and vibrating the structures again in a triple-zeta basis on every atom moved 21 smaller cases' barriers by 1.2 kJ/mol (1.4%) on average, and by at most 4. The forces leave out the grid's response. Adding it, on a finer grid, moved 34 structures' free energies by 0.3 kJ/mol on average (0.4% of a typical barrier), and by at most 3.", "separate_reactants": {"about": "The zero of every level is the cluster alone at 1 mol/L, and the etchant together with its waters at 1 mol/L, each in the continuum. Its metal has taken up no more water there, so the other levels include any that it then binds. The etchant's waters are arranged as in a further search, for forms with fewer hydrogen bonds, whose softer vibrations lower the free energy. ", "cluster": {"centre": "Sn6", "centre's_charge": 2.27, "centre's_neighbours": [{"atoms": "Sn6–O5", "group": "O(Si), which leaves", "length_ang": 1.927, "bond_order": 0.73, "charge": -1.01, "hydrogen_bonds_accepted": 0}, {"atoms": "Sn6–F7", "group": "F", "length_ang": 1.927, "bond_order": 0.61, "charge": -0.6, "hydrogen_bonds_accepted": 0, "angle_from_the_leaving_atom": 110}, {"atoms": "Sn6–F8", "group": "F", "length_ang": 1.931, "bond_order": 0.6, "charge": -0.6, "hydrogen_bonds_accepted": 0, "angle_from_the_leaving_atom": 113}, {"atoms": "Sn6–F9", "group": "F", "length_ang": 1.93, "bond_order": 0.6, "charge": -0.6, "hydrogen_bonds_accepted": 0, "angle_from_the_leaving_atom": 115}], "highest_filled_eV": -11.766, "lowest_empty_eV": -1.07}, "etchant_with_its_waters": {"molecules": "HF₂⁻ + 3 H₂O", "highest_filled_eV": -11.33, "imaginary_modes_counted_as_real_per_cm": ["52i"]}}, "mechanism": "binding first: the metal takes a new group, beside its waters or in place of one, and the bond breaks afterwards", "lowest_path_found": [{"point": "the reactants' complex", "molecules": "SiSnH₇O₆F₃ + HF₂⁻ + H₂O", "free_energy_at_25_C_kJ_per_mol": {"ωB97M-V": -128.8, "PBE0-D3(BJ)": -123.7, "r²SCAN-D4": -143.8, "LC-ωPBE-D3(BJ)": -123.0, "ωB97M-V in C-PCM": -144.0}, "energy_without_thermal_terms_by_ωB97M-V_kJ_per_mol": -219.6, "centre": "Sn6", "centre's_charge": 2.1, "centre's_neighbours": [{"atoms": "Sn6–O5", "group": "O(Si), which leaves", "length_ang": 1.99, "bond_order": 0.56, "charge": -1.04, "hydrogen_bonds_accepted": 0}, {"atoms": "Sn6–F7", "group": "F", "length_ang": 1.989, "bond_order": 0.49, "charge": -0.67, "hydrogen_bonds_accepted": 0, "angle_from_the_leaving_atom": 95}, {"atoms": "Sn6–F8", "group": "F", "length_ang": 1.995, "bond_order": 0.48, "charge": -0.67, "hydrogen_bonds_accepted": 0, "angle_from_the_leaving_atom": 173}, {"atoms": "Sn6–F9", "group": "F", "length_ang": 1.991, "bond_order": 0.49, "charge": -0.67, "hydrogen_bonds_accepted": 0, "angle_from_the_leaving_atom": 91}, {"atoms": "Sn6–O12", "group": "OH₂", "length_ang": 2.139, "bond_order": 0.39, "charge": -0.73, "hydrogen_bonds_accepted": 0, "angle_from_the_leaving_atom": 93}, {"atoms": "Sn6–O14", "group": "OH₂", "length_ang": 2.16, "bond_order": 0.36, "charge": -0.72, "hydrogen_bonds_accepted": 0, "angle_from_the_leaving_atom": 89}]}, {"point": "saddle 1", "what": "Between the two ends of its descents, Sn6–F10 forms.", "unstable_mode_per_cm": "114i", "that_mode_mostly_changes": ["Sn6–F10"], "free_energy_at_25_C_kJ_per_mol": {"ωB97M-V": -79.4, "PBE0-D3(BJ)": -62.2, "r²SCAN-D4": -89.1, "LC-ωPBE-D3(BJ)": -64.6, "ωB97M-V in C-PCM": -98.6}, "energy_without_thermal_terms_by_ωB97M-V_kJ_per_mol": -172.1, "centre": "Sn6", "centre's_charge": 2.08, "centre's_neighbours": [{"atoms": "Sn6–O5", "group": "O(Si), which leaves", "length_ang": 1.988, "bond_order": 0.58, "charge": -1.03, "hydrogen_bonds_accepted": 0}, {"atoms": "Sn6–F7", "group": "F", "length_ang": 2.011, "bond_order": 0.46, "charge": -0.69, "hydrogen_bonds_accepted": 0, "angle_from_the_leaving_atom": 96}, {"atoms": "Sn6–F8", "group": "F", "length_ang": 1.975, "bond_order": 0.51, "charge": -0.65, "hydrogen_bonds_accepted": 0, "angle_from_the_leaving_atom": 166}, {"atoms": "Sn6–F9", "group": "F", "length_ang": 2.012, "bond_order": 0.46, "charge": -0.68, "hydrogen_bonds_accepted": 0, "angle_from_the_leaving_atom": 95}, {"atoms": "Sn6–F10", "group": "F", "length_ang": 2.506, "bond_order": 0.15, "charge": -0.62, "hydrogen_bonds_accepted": 2, "angle_from_the_leaving_atom": 85}, {"atoms": "Sn6–O12", "group": "OH₂", "length_ang": 2.213, "bond_order": 0.34, "charge": -0.72, "hydrogen_bonds_accepted": 0, "angle_from_the_leaving_atom": 92}, {"atoms": "Sn6–O14", "group": "OH₂", "length_ang": 2.293, "bond_order": 0.28, "charge": -0.7, "hydrogen_bonds_accepted": 0, "angle_from_the_leaving_atom": 86}]}, {"point": "intermediate 1", "what": "an intermediate with the bond whole, and a new group other than water on the metal", "molecules": "SiSnH₅O₅F₄⁻ + HF + 2 H₂O", "free_energy_at_25_C_kJ_per_mol": {"ωB97M-V": -142.1, "PBE0-D3(BJ)": -135.0, "r²SCAN-D4": -157.9, "LC-ωPBE-D3(BJ)": -134.1, "ωB97M-V in C-PCM": -162.8}, "energy_without_thermal_terms_by_ωB97M-V_kJ_per_mol": -237.4, "centre": "Sn6", "centre's_charge": 2.11, "centre's_neighbours": [{"atoms": "Sn6–O5", "group": "O(Si), which leaves", "length_ang": 2.035, "bond_order": 0.5, "charge": -1.03, "hydrogen_bonds_accepted": 1}, {"atoms": "Sn6–F7", "group": "F", "length_ang": 2.008, "bond_order": 0.46, "charge": -0.66, "hydrogen_bonds_accepted": 1, "angle_from_the_leaving_atom": 91}, {"atoms": "Sn6–F8", "group": "F", "length_ang": 1.99, "bond_order": 0.49, "charge": -0.67, "hydrogen_bonds_accepted": 0, "angle_from_the_leaving_atom": 93}, {"atoms": "Sn6–F9", "group": "F", "length_ang": 1.99, "bond_order": 0.49, "charge": -0.67, "hydrogen_bonds_accepted": 0, "angle_from_the_leaving_atom": 175}, {"atoms": "Sn6–F11", "group": "F", "length_ang": 2.018, "bond_order": 0.44, "charge": -0.65, "hydrogen_bonds_accepted": 1, "angle_from_the_leaving_atom": 90}, {"atoms": "Sn6–O13", "group": "OH₂", "length_ang": 2.146, "bond_order": 0.38, "charge": -0.73, "hydrogen_bonds_accepted": 0, "angle_from_the_leaving_atom": 89}]}, {"point": "saddle 2", "what": "Between the two ends of its descents, Sn6–F11 forms and H24 moves from F11 to O14.", "unstable_mode_per_cm": "63i", "that_mode_mostly_changes": ["Sn6–F11"], "free_energy_at_25_C_kJ_per_mol": {"ωB97M-V": -89.9, "PBE0-D3(BJ)": -86.7, "r²SCAN-D4": -104.4, "LC-ωPBE-D3(BJ)": -81.7, "ωB97M-V in C-PCM": -104.7}, "energy_without_thermal_terms_by_ωB97M-V_kJ_per_mol": -178.9, "centre": "Sn6", "centre's_charge": 2.15, "centre's_neighbours": [{"atoms": "Sn6–O5", "group": "O(Si), which leaves", "length_ang": 1.96, "bond_order": 0.65, "charge": -1.03, "hydrogen_bonds_accepted": 0}, {"atoms": "Sn6–F7", "group": "F", "length_ang": 2.005, "bond_order": 0.47, "charge": -0.63, "hydrogen_bonds_accepted": 1, "angle_from_the_leaving_atom": 93}, {"atoms": "Sn6–F8", "group": "F", "length_ang": 2.007, "bond_order": 0.47, "charge": -0.64, "hydrogen_bonds_accepted": 1, "angle_from_the_leaving_atom": 89}, {"atoms": "Sn6–F9", "group": "F", "length_ang": 1.957, "bond_order": 0.54, "charge": -0.64, "hydrogen_bonds_accepted": 0, "angle_from_the_leaving_atom": 111}, {"atoms": "Sn6–F10", "group": "F", "length_ang": 1.96, "bond_order": 0.55, "charge": -0.63, "hydrogen_bonds_accepted": 0, "angle_from_the_leaving_atom": 141}, {"atoms": "Sn6–F11", "group": "FH", "length_ang": 3.244, "bond_order": 0.04, "charge": -0.57, "hydrogen_bonds_accepted": 1, "angle_from_the_leaving_atom": 73}], "other_changing_bonds": [{"atoms": "F11–H24", "length_ang": 1.063, "bond_order": 0.49}, {"atoms": "O14–H24", "length_ang": 1.317, "bond_order": 0.33}]}, {"point": "intermediate 2", "what": "an intermediate with the bond whole, and a new group other than water on the metal", "molecules": "SiSnH₃O₄F₅²⁻ + H₃O⁺ + 2 H₂O", "free_energy_at_25_C_kJ_per_mol": {"ωB97M-V": -152.0, "PBE0-D3(BJ)": -142.8, "r²SCAN-D4": -170.1, "LC-ωPBE-D3(BJ)": -141.6, "ωB97M-V in C-PCM": -163.2}, "energy_without_thermal_terms_by_ωB97M-V_kJ_per_mol": -255.3, "centre": "Sn6", "centre's_charge": 2.12, "centre's_neighbours": [{"atoms": "Sn6–O5", "group": "O(Si), which leaves", "length_ang": 2.035, "bond_order": 0.51, "charge": -1.03, "hydrogen_bonds_accepted": 1}, {"atoms": "Sn6–F7", "group": "F", "length_ang": 2.025, "bond_order": 0.43, "charge": -0.65, "hydrogen_bonds_accepted": 1, "angle_from_the_leaving_atom": 90}, {"atoms": "Sn6–F8", "group": "F", "length_ang": 1.993, "bond_order": 0.49, "charge": -0.67, "hydrogen_bonds_accepted": 0, "angle_from_the_leaving_atom": 179}, {"atoms": "Sn6–F9", "group": "F", "length_ang": 2.028, "bond_order": 0.42, "charge": -0.64, "hydrogen_bonds_accepted": 1, "angle_from_the_leaving_atom": 90}, {"atoms": "Sn6–F10", "group": "F", "length_ang": 2.034, "bond_order": 0.42, "charge": -0.62, "hydrogen_bonds_accepted": 1, "angle_from_the_leaving_atom": 92}, {"atoms": "Sn6–F11", "group": "F", "length_ang": 1.993, "bond_order": 0.48, "charge": -0.68, "hydrogen_bonds_accepted": 0, "angle_from_the_leaving_atom": 91}]}, {"point": "saddle 3", "what": "Between the two ends of its descents, H21 moves from O12 to O13 and H23 moves from O13 to O5.", "unstable_mode_per_cm": "377i", "that_mode_mostly_changes": ["O13–H23", "O5–H23"], "free_energy_at_25_C_kJ_per_mol": {"ωB97M-V": -151.4, "PBE0-D3(BJ)": -144.2, "r²SCAN-D4": -172.2, "LC-ωPBE-D3(BJ)": -142.5, "ωB97M-V in C-PCM": -169.5}, "energy_without_thermal_terms_by_ωB97M-V_kJ_per_mol": -244.4, "centre": "Sn6", "centre's_charge": 2.13, "centre's_neighbours": [{"atoms": "Sn6–O5", "group": "OH(Si), which leaves", "length_ang": 2.117, "bond_order": 0.4, "charge": -0.92, "hydrogen_bonds_accepted": 0}, {"atoms": "Sn6–F7", "group": "F", "length_ang": 1.986, "bond_order": 0.5, "charge": -0.67, "hydrogen_bonds_accepted": 0, "angle_from_the_leaving_atom": 177}, {"atoms": "Sn6–F8", "group": "F", "length_ang": 2.015, "bond_order": 0.44, "charge": -0.64, "hydrogen_bonds_accepted": 1, "angle_from_the_leaving_atom": 88}, {"atoms": "Sn6–F9", "group": "F", "length_ang": 2.003, "bond_order": 0.46, "charge": -0.64, "hydrogen_bonds_accepted": 1, "angle_from_the_leaving_atom": 92}, {"atoms": "Sn6–F10", "group": "F", "length_ang": 1.984, "bond_order": 0.49, "charge": -0.67, "hydrogen_bonds_accepted": 0, "angle_from_the_leaving_atom": 89}, {"atoms": "Sn6–F11", "group": "F", "length_ang": 2.011, "bond_order": 0.44, "charge": -0.64, "hydrogen_bonds_accepted": 1, "angle_from_the_leaving_atom": 88}], "other_changing_bonds": [{"atoms": "O5–H23", "length_ang": 1.159, "bond_order": 0.46}, {"atoms": "O12–H21", "length_ang": 1.628, "bond_order": 0.15}, {"atoms": "O13–H23", "length_ang": 1.263, "bond_order": 0.36}]}, {"point": "intermediate 3", "what": "an intermediate with the bond whole, and a new group other than water on the metal", "molecules": "SiSnH₄O₄F₅⁻ + 3 H₂O", "free_energy_at_25_C_kJ_per_mol": {"ωB97M-V": -152.2, "PBE0-D3(BJ)": -142.9, "r²SCAN-D4": -169.7, "LC-ωPBE-D3(BJ)": -141.8, "ωB97M-V in C-PCM": -172.5}, "energy_without_thermal_terms_by_ωB97M-V_kJ_per_mol": -248.1, "centre": "Sn6", "centre's_charge": 2.14, "centre's_neighbours": [{"atoms": "Sn6–O5", "group": "OH(Si), which leaves", "length_ang": 2.145, "bond_order": 0.37, "charge": -0.89, "hydrogen_bonds_accepted": 0}, {"atoms": "Sn6–F7", "group": "F", "length_ang": 1.982, "bond_order": 0.51, "charge": -0.66, "hydrogen_bonds_accepted": 0, "angle_from_the_leaving_atom": 177}, {"atoms": "Sn6–F8", "group": "F", "length_ang": 2.011, "bond_order": 0.45, "charge": -0.64, "hydrogen_bonds_accepted": 1, "angle_from_the_leaving_atom": 86}, {"atoms": "Sn6–F9", "group": "F", "length_ang": 1.998, "bond_order": 0.47, "charge": -0.64, "hydrogen_bonds_accepted": 1, "angle_from_the_leaving_atom": 91}, {"atoms": "Sn6–F10", "group": "F", "length_ang": 1.981, "bond_order": 0.5, "charge": -0.66, "hydrogen_bonds_accepted": 0, "angle_from_the_leaving_atom": 88}, {"atoms": "Sn6–F11", "group": "F", "length_ang": 2.007, "bond_order": 0.45, "charge": -0.64, "hydrogen_bonds_accepted": 1, "angle_from_the_leaving_atom": 87}]}, {"point": "saddle 4", "what": "Between the two ends of its descents, Sn6–O5 breaks.", "unstable_mode_per_cm": "64i", "that_mode_mostly_changes": ["O5–Sn6"], "free_energy_at_25_C_kJ_per_mol": {"ωB97M-V": -104.7, "PBE0-D3(BJ)": -82.3, "r²SCAN-D4": -115.6, "LC-ωPBE-D3(BJ)": -85.6, "ωB97M-V in C-PCM": -121.4}, "energy_without_thermal_terms_by_ωB97M-V_kJ_per_mol": -195.4, "centre": "Sn6", "centre's_charge": 2.12, "centre's_neighbours": [{"atoms": "Sn6–O5", "group": "OH(Si), which leaves", "length_ang": 2.67, "bond_order": 0.14, "charge": -0.89, "hydrogen_bonds_accepted": 0}, {"atoms": "Sn6–F7", "group": "F", "length_ang": 2.013, "bond_order": 0.46, "charge": -0.64, "hydrogen_bonds_accepted": 1, "angle_from_the_leaving_atom": 67}, {"atoms": "Sn6–F8", "group": "F", "length_ang": 1.975, "bond_order": 0.51, "charge": -0.65, "hydrogen_bonds_accepted": 0, "angle_from_the_leaving_atom": 84}, {"atoms": "Sn6–F9", "group": "F", "length_ang": 2.013, "bond_order": 0.44, "charge": -0.64, "hydrogen_bonds_accepted": 1, "angle_from_the_leaving_atom": 68}, {"atoms": "Sn6–F10", "group": "F", "length_ang": 1.996, "bond_order": 0.47, "charge": -0.62, "hydrogen_bonds_accepted": 1, "angle_from_the_leaving_atom": 90}, {"atoms": "Sn6–F11", "group": "F", "length_ang": 2.005, "bond_order": 0.47, "charge": -0.68, "hydrogen_bonds_accepted": 0, "angle_from_the_leaving_atom": 149}, {"atoms": "Sn6–O13", "group": "OH₂", "length_ang": 2.304, "bond_order": 0.27, "charge": -0.7, "hydrogen_bonds_accepted": 0, "angle_from_the_leaving_atom": 139}]}, {"point": "the products' complex", "molecules": "SnH₂OF₅⁻ + SiH₄O₄ + 2 H₂O", "free_energy_at_25_C_kJ_per_mol": {"ωB97M-V": -161.1, "PBE0-D3(BJ)": -151.1, "r²SCAN-D4": -175.7, "LC-ωPBE-D3(BJ)": -150.8, "ωB97M-V in C-PCM": -173.0}, "energy_without_thermal_terms_by_ωB97M-V_kJ_per_mol": -255.1, "centre": "Sn6", "centre's_charge": 2.15, "centre's_neighbours": [{"atoms": "Sn6–O5", "group": "OH(Si), which leaves", "length_ang": 6.25, "bond_order": 0, "charge": -0.92, "hydrogen_bonds_accepted": 0}, {"atoms": "Sn6–F7", "group": "F", "length_ang": 1.982, "bond_order": 0.51, "charge": -0.66, "hydrogen_bonds_accepted": 0}, {"atoms": "Sn6–F8", "group": "F", "length_ang": 1.982, "bond_order": 0.5, "charge": -0.67, "hydrogen_bonds_accepted": 0}, {"atoms": "Sn6–F9", "group": "F", "length_ang": 2.004, "bond_order": 0.46, "charge": -0.64, "hydrogen_bonds_accepted": 1}, {"atoms": "Sn6–F10", "group": "F", "length_ang": 2.005, "bond_order": 0.45, "charge": -0.63, "hydrogen_bonds_accepted": 1}, {"atoms": "Sn6–F11", "group": "F", "length_ang": 2.002, "bond_order": 0.46, "charge": -0.64, "hydrogen_bonds_accepted": 1}, {"atoms": "Sn6–O13", "group": "OH₂", "length_ang": 2.15, "bond_order": 0.37, "charge": -0.71, "hydrogen_bonds_accepted": 0}]}], "barrier": {"at_25_C_kJ_per_mol": {"ωB97M-V": 52.1, "PBE0-D3(BJ)": 61.6, "r²SCAN-D4": 54.8, "LC-ωPBE-D3(BJ)": 58.4, "ωB97M-V in C-PCM": 58.1}, "range_over_the_methods_kJ_per_mol": 9.5, "that_range_as_percent_of_ωB97M-V's_barrier": 18, "by_ωB97M-V_it_runs": "from intermediate 1 to saddle 2", "its_parts_by_ωB97M-V_kJ_per_mol": {"energy_in_a_vacuum": 98.8, "the_continuum": -40.2, "zero_point_energy": -3.6, "thermal_enthalpy": 1.1, "minus_T_times_entropy": -3.9}, "the_same_rise_by_the_structures'_B3LYP-D4_kJ_per_mol": 51.8}, "rates": [{"celsius": 25, "barrier_by_ωB97M-V_kJ_per_mol": 52.1, "log10_of_the_rate_per_second_with_1_mol_per_L_of_etchant": {"ωB97M-V": 3.7, "PBE0-D3(BJ)": 2.0, "r²SCAN-D4": 3.2, "LC-ωPBE-D3(BJ)": 2.6, "ωB97M-V in C-PCM": 2.6}}, {"celsius": 80, "barrier_by_ωB97M-V_kJ_per_mol": 51.8, "log10_of_the_rate_per_second_with_1_mol_per_L_of_etchant": {"ωB97M-V": 5.2, "PBE0-D3(BJ)": 3.8, "r²SCAN-D4": 4.8, "LC-ωPBE-D3(BJ)": 4.2, "ωB97M-V in C-PCM": 4.3}}], "other_minima": [{"point": "intermediate 4", "what": "an intermediate with the bond whole, and a new group other than water on the metal", "molecules": "SiSnH₆O₅F₄ + F⁻ + 2 H₂O", "free_energy_at_25_C_kJ_per_mol": {"ωB97M-V": -127.3, "PBE0-D3(BJ)": -122.6, "r²SCAN-D4": -149.9, "LC-ωPBE-D3(BJ)": -121.0, "ωB97M-V in C-PCM": -143.4}, "energy_without_thermal_terms_by_ωB97M-V_kJ_per_mol": -221.2, "centre": "Sn6", "centre's_charge": 2.13, "centre's_neighbours": [{"atoms": "Sn6–O5", "group": "OH(Si), which leaves", "length_ang": 2.147, "bond_order": 0.37, "charge": -0.89, "hydrogen_bonds_accepted": 0}, {"atoms": "Sn6–F7", "group": "F", "length_ang": 1.977, "bond_order": 0.51, "charge": -0.66, "hydrogen_bonds_accepted": 0, "angle_from_the_leaving_atom": 88}, {"atoms": "Sn6–F8", "group": "F", "length_ang": 2.007, "bond_order": 0.45, "charge": -0.63, "hydrogen_bonds_accepted": 1, "angle_from_the_leaving_atom": 87}, {"atoms": "Sn6–F9", "group": "F", "length_ang": 1.99, "bond_order": 0.47, "charge": -0.64, "hydrogen_bonds_accepted": 1, "angle_from_the_leaving_atom": 90}, {"atoms": "Sn6–F11", "group": "F", "length_ang": 1.98, "bond_order": 0.51, "charge": -0.66, "hydrogen_bonds_accepted": 0, "angle_from_the_leaving_atom": 177}, {"atoms": "Sn6–O13", "group": "OH₂", "length_ang": 2.105, "bond_order": 0.42, "charge": -0.75, "hydrogen_bonds_accepted": 0, "angle_from_the_leaving_atom": 88}]}], "net_reaction": {"about": "That bond's reaction with the neutral reagent, between separate molecules in the continuum with no explicit water, each at 1 mol/L but for water, which is pure. Against eight measured equilibria, ωB97M-V's net reactions are 28 kJ/mol (109%) too favourable for the four in which HF replaces a borate's OH, and 6 (47%) off on average for the rest. Against the NBS tables (Wagman et al., J. Phys. Chem. Ref. Data 11, Suppl. 2, 1982), ωB97M-V in SMD hydrates a lone HF 14 kJ/mol (43%) too weakly, and a water 4 kJ/mol (16%) too strongly, which by itself makes the side with HF too high.", "smiles": "F + O[Si](O)(O)[O][Sn]([F])([F])[F] >> O[Si](O)(O)O + [F][Sn]([F])([F])[F]", "free_energy_at_25_C_kJ_per_mol": {"ωB97M-V": -12.9, "PBE0-D3(BJ)": -12.0, "r²SCAN-D4": -16.4, "LC-ωPBE-D3(BJ)": -12.3, "CCSD(T)": -9.1, "ωB97M-V in C-PCM": -2.1}, "energy_without_thermal_terms_by_ωB97M-V_kJ_per_mol": -1.9}, "other_saddles_or_held_points": {"about": "These are the structures' own B3LYP-D4 energies, with no thermal terms, above the reactants' complex. None is on the paths above.", "list": [{"between": ["intermediate 4", "intermediate 1"], "is_a_saddle": true, "energy_kJ_per_mol": 6.5, "changing_bonds_ang": ["O–H 1.19", "F–H 1.13", "F–H 1.57", "O–H 1.22", "O–H 1.23"]}, {"between": ["the products' complex", "intermediate 2"], "is_a_saddle": false, "energy_kJ_per_mol": 58.5, "changing_bonds_ang": ["O–Sn 3.65"]}, {"between": ["intermediate 3", "intermediate 1"], "is_a_saddle": true, "energy_kJ_per_mol": 62.3, "changing_bonds_ang": ["Sn–F 2.33", "Sn–O 2.38", "F–H 1.16", "O–H 1.20"]}, {"between": ["the products' complex", "intermediate 1"], "is_a_saddle": false, "energy_kJ_per_mol": 62.4, "changing_bonds_ang": ["O–Sn 3.65"]}, {"between": ["the products' complex", "intermediate 4"], "is_a_saddle": true, "energy_kJ_per_mol": 63.6, "changing_bonds_ang": ["O–Sn 3.24", "F–H 1.03", "O–H 1.36"]}]}, "starts_in_the_search": 9642, "series": ["MF₃–OSi(OH)₃, in which what changes is the element M", "SnF₃–OSi(OH)₃ with each etchant"], "structures_ang": {"the separate cluster": ["O 0.607 0.539 -1.526", "Si -0.114 1.095 -0.174", "O 0.739 2.201 0.667", "O -1.532 1.784 -0.575", "O -0.322 -0.248 0.753", "Sn -0.023 -2.138 0.524", "F -0.833 -3.117 1.972", "F 1.844 -2.628 0.525", "F -0.765 -2.884 -1.095", "H 0.845 1.141 -2.247", "H 1.567 1.939 1.098", "H -2.012 2.315 0.078"], "the reactants' complex": ["O 0.177 -0.987 2.410", "Si -1.094 -0.254 1.692", "O -1.003 1.393 1.824", "O -2.433 -0.666 2.553", "O -1.244 -0.611 0.140", "Sn -0.603 -0.658 -1.743", "F -1.939 0.663 -2.397", "F 0.208 -0.835 -3.556", "F -1.784 -2.208 -2.153", "F 2.929 0.629 -0.019", "F 2.284 -1.412 0.876", "O 0.730 0.991 -1.467", "O -0.396 2.985 -0.284", "O 0.939 -2.052 -1.155", "H 0.994 -1.145 1.876", "H -0.853 1.780 2.700", "H -2.602 -1.608 2.706", "H 2.686 -0.281 0.420", "H 0.288 1.809 -1.042", "H 1.569 0.830 -0.961", "H -0.701 2.496 0.519", "H -1.206 3.263 -0.741", "H 1.497 -1.836 -0.332", "H 1.557 -2.285 -1.869"], "saddle 1": ["O 0.309 -0.570 2.225", "Si -1.165 -0.134 1.665", "O -1.491 1.460 1.954", "O -2.308 -0.956 2.507", "O -1.293 -0.333 0.072", "Sn -0.186 -0.506 -1.570", "F -1.241 0.807 -2.669", "F 1.258 -0.785 -2.887", "F -1.400 -1.832 -2.473", "F 1.747 -0.594 0.022", "F 4.067 -0.833 -0.515", "O 0.814 1.429 -1.179", "O -0.763 3.188 -0.061", "O 0.403 -2.568 -0.761", "H 1.010 -0.594 1.531", "H -1.468 1.787 2.866", "H -2.223 -1.919 2.573", "H 3.108 -0.735 -0.297", "H 0.202 2.136 -0.786", "H 1.510 1.254 -0.519", "H -1.107 2.655 0.694", "H -1.537 3.381 -0.611", "H 1.276 -2.485 -0.336", "H 0.479 -3.254 -1.446"], "intermediate 1": ["O 0.397 -2.268 -0.717", "Si 1.482 -1.042 -0.903", "O 1.857 -1.027 -2.496", "O 2.860 -1.287 -0.051", "O 0.710 0.294 -0.417", "Sn 0.772 1.440 1.264", "F -0.550 2.726 0.469", "F 2.306 2.527 0.612", "F 0.713 2.453 2.976", "F -3.311 -0.141 -1.208", "F 2.020 0.105 2.120", "O -1.877 -1.555 0.667", "O -0.859 0.303 2.071", "O -1.454 1.302 -1.687", "H 0.633 -3.173 -0.972", "H 2.558 -0.433 -2.802", "H 2.824 -0.924 0.858", "H -1.454 2.052 -1.058", "H -1.119 -1.911 0.148", "H -2.465 -1.136 0.003", "H -1.284 -0.441 1.483", "H -1.584 0.830 2.447", "H -0.648 0.807 -1.386", "H -2.527 0.500 -1.420"], "saddle 2": ["O 1.716 -1.614 0.984", "Si 0.327 -0.797 1.248", "O 0.583 0.708 1.858", "O -0.450 -1.692 2.364", "O -0.484 -0.667 -0.166", "Sn -1.837 0.447 -1.044", "F -2.789 0.831 0.678", "F -0.810 0.296 -2.762", "F -3.313 -0.639 -1.730", "F -2.205 2.307 -1.539", "F 0.640 2.389 -0.257", "O 3.253 -0.641 -1.081", "O -2.990 -0.860 2.795", "O 1.641 1.295 -2.117", "H 2.302 -1.290 0.260", "H 0.666 1.421 1.190", "H -1.384 -1.433 2.582", "H 4.101 -0.272 -0.784", "H 2.236 0.576 -1.781", "H 3.491 -1.330 -1.723", "H -3.048 -0.242 2.034", "H -3.640 -1.554 2.605", "H 0.875 0.844 -2.535", "H 1.119 1.917 -1.079"], "intermediate 2": ["O 0.185 -1.735 2.857", "Si -0.424 -1.441 1.360", "O 0.409 -2.394 0.321", "O -2.003 -1.873 1.439", "O -0.279 0.125 0.938", "Sn -1.552 1.447 0.058", "F -3.130 0.521 0.925", "F -2.819 2.707 -0.824", "F -1.741 0.211 -1.539", "F -0.036 2.378 -0.930", "F -1.345 2.716 1.581", "O 2.388 0.573 0.829", "O 1.916 0.897 -1.636", "O 0.443 -1.153 -2.155", "H 1.148 -1.724 2.968", "H 0.467 -1.596 -3.017", "H -2.633 -1.130 1.319", "H 0.461 -2.081 -0.611", "H 1.414 0.536 1.013", "H 2.254 0.739 -0.666", "H 1.175 1.564 -1.490", "H 2.712 1.380 1.258", "H -0.437 -0.707 -2.084", "H 1.428 0.041 -1.914"], "saddle 3": ["O -0.549 0.780 -2.272", "Si 0.692 1.332 -1.381", "O 2.150 0.892 -1.946", "O 0.634 2.964 -1.396", "O 0.542 0.757 0.178", "Sn 1.574 -0.752 1.245", "F 2.600 -2.174 2.179", "F 3.215 -0.260 0.184", "F -0.086 -1.267 2.240", "F 2.011 0.596 2.633", "F 1.061 -2.029 -0.222", "O -2.509 -0.986 1.039", "O -1.570 1.457 1.128", "O -1.327 -1.654 -1.408", "H -0.886 -0.131 -2.064", "H -1.608 -2.351 -2.020", "H -0.229 3.402 -1.359", "H 2.758 0.472 -1.298", "H -1.731 -1.268 1.565", "H -1.497 1.737 2.055", "H -2.075 0.581 1.126", "H -0.474 -1.958 -1.021", "H -0.436 1.111 0.691", "H -2.261 -1.250 0.124"], "intermediate 3": ["O -0.607 0.428 -2.369", "Si 0.558 1.184 -1.541", "O 2.060 0.751 -1.984", "O 0.262 2.767 -1.786", "O 0.415 0.824 0.095", "Sn 1.538 -0.456 1.399", "F 2.646 -1.641 2.536", "F 3.153 0.083 0.330", "F -0.129 -0.983 2.364", "F 1.765 1.099 2.605", "F 1.205 -1.924 0.072", "O -2.517 -1.105 1.031", "O -1.833 1.484 0.907", "O -1.137 -1.965 -1.269", "H -0.849 -0.491 -2.075", "H -1.314 -2.755 -1.803", "H 0.926 3.417 -1.511", "H 2.684 0.512 -1.263", "H -1.738 -1.222 1.614", "H -1.840 1.851 1.805", "H -2.250 0.578 0.974", "H -0.284 -2.132 -0.808", "H -0.520 1.139 0.511", "H -2.196 -1.445 0.167"], "saddle 4": ["O 0.258 1.578 -2.465", "Si 1.346 1.319 -1.269", "O 2.340 0.058 -1.517", "O 2.338 2.624 -1.228", "O 0.492 1.125 0.126", "Sn -1.745 -0.275 0.531", "F -1.027 0.564 2.214", "F -2.650 1.403 0.012", "F -1.069 -0.454 -1.356", "F -0.646 -1.893 0.929", "F -3.210 -0.838 1.780", "O 1.627 0.721 2.532", "O -3.239 -1.562 -0.659", "O 1.832 -2.185 -0.148", "H -0.483 0.943 -2.410", "H 2.154 -0.787 -1.021", "H 1.932 3.503 -1.226", "H 0.946 -2.096 0.266", "H 1.015 1.024 0.965", "H -3.264 -1.373 -1.613", "H -4.154 -1.514 -0.334", "H 2.448 -2.275 0.595", "H 2.070 -0.142 2.552", "H 0.690 0.531 2.745"], "the products' complex": ["O 2.023 -0.351 1.792", "Si 1.441 -1.519 0.827", "O 1.885 -1.408 -0.741", "O -0.205 -1.461 0.935", "O 2.061 -2.953 1.309", "Sn -1.298 1.593 -1.357", "F -1.315 2.311 -3.204", "F -2.840 2.726 -0.839", "F -0.004 2.977 -0.702", "F 0.275 0.432 -1.805", "F -2.489 0.053 -1.821", "O -1.756 -2.437 -0.959", "O -1.375 0.823 0.649", "O 1.389 2.241 1.537", "H 1.767 0.602 1.657", "H 0.958 2.541 0.708", "H -0.746 -1.941 0.236", "H 1.364 -0.752 -1.256", "H 2.008 -3.192 2.246", "H -1.093 1.441 1.347", "H -0.901 -0.061 0.820", "H 2.169 2.807 1.640", "H -2.047 -1.584 -1.350", "H -1.273 -2.888 -1.669"], "intermediate 4": ["O -0.319 -2.749 -0.844", "Si -0.996 -1.708 0.202", "O -0.372 -1.759 1.692", "O -2.586 -1.991 0.411", "O -0.766 -0.165 -0.437", "Sn 0.675 0.648 -1.804", "F -0.828 1.291 -2.916", "F 0.657 -1.144 -2.709", "F 0.711 2.348 -0.771", "F 1.741 -0.286 1.827", "F 2.049 1.295 -3.075", "O -1.831 1.580 0.985", "O 2.178 -0.050 -0.507", "O 0.587 2.153 1.990", "H 0.085 -2.372 -1.656", "H 0.468 -1.238 1.838", "H -3.135 -2.181 -0.365", "H -1.265 0.589 0.131", "H -2.487 1.216 1.601", "H 0.790 2.421 1.072", "H 1.993 -0.163 0.565", "H 2.672 -0.826 -0.820", "H 1.011 1.265 2.056", "H -1.034 1.827 1.532"]}, "run_times": ["search by a learned potential (OrbMol-v2) plus a model of solvation (24 atoms): 660 s on 32 vCPUs (Intel Xeon).", "convergence of saddles, with the descents to their ends, by B3LYP-D4 in C-PCM water, in PySCF, 12 runs (24 atoms): 418 to 1,517 s each on 8 vCPUs (AMD EPYC, Intel Xeon).", "relaxation of the lowest candidates by B3LYP-D4 in C-PCM water, in PySCF, 7 runs (12 to 24 atoms): 286 to 532 s each on 8 vCPUs (AMD EPYC, Intel Xeon).", "search by a learned potential (OrbMol-v2) plus a model of solvation, 5 runs (12 to 24 atoms): 112 to 2,084 s each on 16 vCPUs (AMD EPYC, Intel Xeon).", "vibrations by B3LYP-D4 in C-PCM water, in PySCF, 11 runs (12 to 24 atoms): 131 to 1,224 s each on 16 vCPUs (AMD EPYC, Intel Xeon).", "def2-TZVPD single points in PySCF, in four functionals in SMD water, and in ωB97M-V also in C-PCM and a vacuum, 14 runs (24 atoms): 452 to 744 s each on 8 vCPUs (AMD EPYC, Intel Xeon).", "relaxation of the lowest candidates by B3LYP-D4 in C-PCM water, in PySCF, 7 runs (2 to 12 atoms): 12 to 130 s each on 4 vCPUs (AMD EPYC, Intel Xeon).", "vibrations by B3LYP-D4 in C-PCM water, in PySCF, 6 runs (2 to 12 atoms): 7 to 189 s each on 4 vCPUs (AMD EPYC, Intel Xeon).", "def2-TZVPD single points in PySCF, in four functionals in SMD water, and in ωB97M-V also in C-PCM and a vacuum, 6 runs (2 to 12 atoms): 11 to 250 s each on 4 vCPUs (AMD EPYC, Intel Xeon).", "search by a learned potential (OrbMol-v2) plus a model of solvation, 3 runs (2 to 9 atoms): 11 to 208 s each on 4 vCPUs (AMD EPYC)."]}